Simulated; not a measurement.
{"formula": "LaFeNi3Cu", "space_group": "P-6m2", "property": "relaxed structure and formation energy", "method": {"name": "r²SCAN", "program": "dft", "known_error": "On magnetic metals in our tests, it missed measured formation enthalpies by 0.08 eV per atom and volumes by 2% on average. Its competing phases and elements may have used any of our builds. Put on one zero, their energies agreed within 0.13 meV per atom in nine of ten, but about one magnetic run in fifty ended in another state."}, "notes": ["A learned potential took the relaxation's first steps, and DFT finished it. No distortion of lower symmetry was looked for, except any that an order of spins or orbitals brings, so the crystal may be unstable against one.", "The hull is built from a list of measured and predicted phases of these elements, in the same method. Most of those were relaxed by a learned potential and then loosely by DFT, which in a few left the potential's cell as it was.", "In our tests the cohesive energies of 22 transition metals missed by 0.4 eV per atom on average, and a compound carries its elements' errors in proportion.", "The states at the Fermi level are averaged over about 0.1 eV.", "Our list of phases has no other structure of this formula, so none was compared.", "The relaxed crystal is itself among the listed phases, one from the Materials Project.", "r²SCAN puts the magnetic metals Cr, Fe and Co too low in energy beside many of their compounds, so one that has been made can seem unstable, most of all where that element is among its competing phases. In our tests, the formation energies of CoSb, Co₂P, Zr₂Co, HfCo₂, FeGe, FeSi and Cr₃Si lay about 0.1 to 0.2 eV per atom above measured ones, but those of Pt's alloys with Cr or Fe (CrPt₃, FePt, FePt₃ and Fe₃Pt) lay about as far below.", "r²SCAN can give a metal moments that are too large, or that the real one lacks, and can choose the wrong order."], "values": {"formation_energy_eV_per_atom": -0.149, "energy_above_hull_meV_per_atom": 53, "cohesive_energy_eV_per_atom": 4.56, "band_gap_eV": 0.0, "states_at_fermi_level_per_eV_per_atom": 0.62, "unenhanced_sommerfeld_coefficient_mJ_per_K2_per_mol_of_atoms": 1.46, "density_g_per_cm3": 8.2, "volume_Å3_per_atom": 14.67, "magnetic_order": "ferromagnetic", "kind_of_order_is_decided_in_this_method": true, "net_moment_μB_per_formula_unit": 3.71, "dimensions_of_bonding": 3, "is_polar": false, "nearest_neighbours_Å": {"Fe–Ni": 2.44, "Ni–Cu": 2.44, "La–Fe": 2.95}, "neighbours": {"La": "3 Fe at 2.95 Å, 3 Cu at 2.95 Å, 12 Ni at 3.21 Å and 2 La at 3.89 Å", "Fe": "6 Ni at 2.44 Å, 3 La at 2.95 Å and 3 Cu at 2.95 Å", "Ni": "2 Fe at 2.44 Å, 2 Cu at 2.44 Å, 4 Ni (2 at 2.55 and 2 at 2.56 Å) and 4 La at 3.21 Å [icosahedron]", "Cu": "6 Ni at 2.44 Å, 3 La at 2.95 Å and 3 Fe at 2.95 Å"}, "shortest_distances_of_other_pairs_Å": {"Fe–Fe": 3.89, "Cu–Cu": 3.89}, "lowest_mixture_of_other_formulas": [{"formula": "La2Ni5Cu5", "space_group": "Pmmm", "share_of_atoms": 0.4, "formation_energy_eV_per_atom": -0.212, "structure_is_from": "the Materials Project"}, {"formula": "La2Ni7", "space_group": "P6_3/mmc", "share_of_atoms": 0.311, "formation_energy_eV_per_atom": -0.257, "structure_is_from": "the Materials Project"}, {"formula": "Fe8Ni", "space_group": "I4/mmm", "share_of_atoms": 0.188, "formation_energy_eV_per_atom": -0.044, "structure_is_from": "Alexandria"}, {"formula": "La7Ni16", "space_group": "I-42m", "share_of_atoms": 0.102, "formation_energy_eV_per_atom": -0.278, "structure_is_from": "the Materials Project"}], "energy_above_that_mixture_meV_per_atom": 53}, "structure": {"cell": {"a": 5.113, "c": 3.887}, "sites": [["La", "1a", 0, 0, 0], ["Fe", "1c", "1/3", "2/3", 0], ["Ni", "3k", 0.4997, 0.5003, 0.5], ["Cu", "1e", "2/3", "1/3", 0]], "relaxed_in": "r²SCAN", "before_relaxation": {"source": "a calculated one from the Materials Project", "space_group": "P-6m2", "cell": {"a": 5.082, "c": 3.941}, "sites": [["La", "1a", 0, 0, 0], ["Fe", "1c", "1/3", "2/3", 0], ["Ni", "3k", 0.4986, 0.5014, 0.5], ["Cu", "1e", "2/3", "1/3", 0]]}}, "notes_on_the_results": {"notes": ["The formation energy is relative to double hcp La, ferromagnetic bcc Fe, ferromagnetic fcc Ni and fcc Cu."]}, "run_times": {"relaxation_and_ground_state": ["The learned potential PET-OMat, first guess at the structure, which DFT may not use (6 atoms): 9 s on 4 vCPUs (Intel Xeon).", "r²SCAN single point, 6 runs: from 10 s (6 atoms, 150 k-points, spin-polarised) to 35 s (6 atoms, 1,300 k-points, spin-polarised) on 4 vCPUs (AMD EPYC), summing to 1.9 min.", "r²SCAN single point, 5 runs (spin-polarised): from 20 s (12 atoms, 384 k-points, light settings) to 54 s (24 atoms, 160 k-points, light settings) on 16 vCPUs (AMD EPYC), summing to 2.7 min.", "r²SCAN relaxation, 3 runs (spin-polarised, 5 steps): from 15 s (6 atoms, 640 k-points) to 65 s (24 atoms, 120 k-points) on 16 vCPUs (AMD EPYC), summing to 1.7 min.", "r²SCAN single point (6 atoms, 640 k-points, spin-polarised, light settings): 51 s on 4 vCPUs (AMD EPYC).", "r²SCAN single point with band energies (6 atoms, 1,300 k-points, bands at 213 k-points, spin-polarised): 18 s on 16 vCPUs (AMD EPYC).", "Together these used 87 vCPU-minutes."]}}